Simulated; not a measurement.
{"formula": "PtO2", "space_group": "Pnnm", "property": "point defect", "of": {"defect": "interstitial O"}, "method": {"name": "r²SCAN supercell at one k-point, searched from several starting structures in PBEsol, corrected for its size, and set against HSE06's band edges", "program": "VASP 6.6.1, with our DFT code for the band edges and the permittivity, and pydefect 0.10.1 for the correction", "known_error": "This sort of defect wasn't checked systematically, but donors' levels deeper than 0.1 eV were 0.4 eV from measured ones on average, and anion vacancies' 0.6 eV; formation energies were 0.5 eV off for Schottky and Frenkel pairs, nearly all in halides, and a like calculation of neutral oxygen vacancies was 0.8 eV off."}, "notes": ["Charges from +2 to −2 were calculated, in a supercell of 78 atoms whose images lie 9.6 Å apart. There, at one mean-value k-point, away from Γ, VASP relaxed 21 defect structures with PBEsol, and then, with r²SCAN, the best at each charge that the defect held. A relaxation stops, often at its first step in the second functional, once it is predicted to gain under 4 meV more in the first or 8 meV in the second, and that gain is counted. One that runs out of steps may have up to 50 meV left. The size correction (after Kumagai and Oba) uses a static permittivity of 14.7 to 15.2 by axis.", "The remaining notes are on the crystal's structure and ground state.", "The measured crystal that matches it was made under high pressure, and may be only metastable at normal pressure."], "caution": "Some of these results are doubtful; see the notes after them.", "values": {"host_band_gap_eV": 2.04, "stable_charges": [0], "transition_levels": [], "formation_energy_with_fermi_level_at_valence_band_top_eV": {"+1": 3.98, "0": 3.86}, "formation_energy_with_fermi_level_in_mid_gap_eV": 3.86, "growth_for_these_energies": {"chemical_potentials_from_elements_at_0_K_eV": {"O": -0.8}, "in_equilibrium_with": ["solid Pt₃O₄ from the Materials Project"]}}, "structure": {"cell": {"a": 4.53, "b": 4.51, "c": 3.147}, "sites": [["Pt", "2a", 0, 0, 0], ["O", "4g", 0.2621, 0.3578, 0]], "relaxed_in": "r²SCAN", "starting_structure": "a measured one from the Crystallography Open Database"}, "ground_state": {"method": "r²SCAN", "program": "our DFT code", "energy_above_hull_meV_per_atom": 0, "magnetic_order": "none"}, "notes_on_the_results": {"notes": ["Aligned by the mean electrostatic potential, HSE06's valence-band top lies 0.93 eV below r²SCAN's, and its conduction-band bottom 0.34 eV above r²SCAN's, whose gap is 0.78 eV with the supercell's settings. These values leave out spin–orbit coupling, which hardly changes the ground state's gap. Unless it is said below, a deep level stays put while those edges move, so its depth changes by that edge's shift.", "The defect is neutral at every Fermi level, with no level in the gap. No positive state was found to be stable in the gap (though the crossing (+1/0) lies only 0.12 eV inside the valence band).", "At a charge of 0, it has 1 O at 1.39 Å.", "By these energies the crystal can't form from O₂ at 1000 K and 1 bar (−1.10 eV for O), so the growth that needs the least of that gas is taken, whether or not it is the best. From its element at 0 K, whatever else that would form, it costs 0.80 eV less.", "These numbers aren't settled, and are only for information. With the Fermi level at the valence-band top, the formation energy came out at 10.58 eV at a charge of −2.", "At a charge of +1, where it isn't stable, the last carriers may be the band's own, which only so small a cell holds near the defect. Only the nearest neighbours are listed, so longer bonds may be left out.", "The remaining notes are on the crystal's structure and ground state.", "In our tests on compounds of Rh, Ir, Pd, Pt or Au with oxygen or a halogen, so narrow a gap in r²SCAN was typically 45 to 65% narrower than HSE06's, which may itself be too wide."]}, "run_times": {"this_property": ["Our DFT code, r²SCAN single point (6 atoms, 175 k-points): 6 s on 4 vCPUs (AMD EPYC).", "Our DFT code, HSE06 single point with band energies (6 atoms, 250 k-points, bands at 10 k-points): 53 s on 16 vCPUs (AMD EPYC).", "Our DFT code, r²SCAN single point with band energies (6 atoms, 441 k-points, bands at 4 k-points): 6 s on 4 vCPUs (AMD EPYC).", "Our DFT code, r²SCAN DFPT Γ-point phonons, permittivity and Born charges with their ground state (6 atoms, 350 k-points, further k-points of its own for the field's response): 16 s on 16 vCPUs (AMD EPYC).", "pydefect, finite-size charge corrections, 17 runs: 2 to 3 s each on 4 vCPUs (AMD EPYC), summing to 44 s.", "Its runs, timed or not, include those on the perfect crystal, and any on an element, but not those behind its hull of competing phases."]}}